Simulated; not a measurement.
{"formula": "Co2FeSe4", "space_group": "C2/m", "property": "electric field gradients and quadrupole couplings", "method": {"name": "r²SCAN", "program": "dft", "known_error": "In our tests on 74 crystals, none a known magnet or with a U, 83 quadrupole couplings lay typically 10% from the measured ones, but small ones can be far off, and in four salts with nearly degenerate d orbitals Fe's Mössbauer splittings were mostly 1.6 to 3 times too large."}, "notes": ["The gradients are for atoms at rest. Vzz is the tensor's principal value of largest size. A coupling is the size of eQVzz/h, for the isotope's tabulated quadrupole moment Q (Stone, IAEA, INDC(NDS)-0833, 2021). A site's number counts its element's sites in the structure's order.", "The gradients are those of the magnetic state, whose order, uneven filling of the orbitals or slight distortion can give a site a gradient or an asymmetry that the structure's symmetry forbids. Where it makes a site's atoms differ, the largest is given. An NQR line leaves out the hyperfine field of that order, which would split it.", "The remaining notes are on the crystal's structure and ground state.", "A non-collinear magnetic order, of which none was calculated, may be lower.", "Without a U, r²SCAN can turn an insulating sulfide or selenide with moments into a metal, as r²SCAN did GaV₄S₈ in our tests, though most such metals had no gap in HSE06 either.", "r²SCAN can give a metal moments that are too large, or that the real one lacks, and can choose the wrong order."], "caution": "Some of these results are doubtful; see the notes after them.", "structure": {"cell": {"a": 12.783, "b": 3.553, "c": 6.175, "beta": 119.62}, "sites": [["Co", "4i", 0.2551, 0, 0.2657], ["Fe", "2a", 0, 0, 0], ["Se", "4i", 0.1377, 0, 0.4657], ["Se", "4i", 0.363, 0, 0.0329]], "relaxed_in": "r²SCAN", "starting_structure": "a calculated one from the Materials Project"}, "values": {"sites": {"Co": {"Vzz_1e21_V_per_m2": 1.39, "asymmetry": 0.14, "Vzz_axis": "at 60° to its shortest bond (to Se)", "isotope": "59Co", "quadrupole_coupling_size_MHz": 14.1, "highest_NQR_line_MHz": 3.01}, "Fe": {"Vzz_1e21_V_per_m2": 12.0, "asymmetry": 0.14}, "Se1": {"Vzz_1e21_V_per_m2": 2.59, "asymmetry": 0.67}, "Se2": {"Vzz_1e21_V_per_m2": 3.26, "asymmetry": 0.84}}}, "ground_state": {"method": "r²SCAN", "program": "dft", "energy_above_hull_meV_per_atom": 64, "magnetic_order": "antiferromagnetic"}, "notes_on_the_results": {"notes": ["By Löwdin's projections, Co's d orbitals hold 7.84 electrons, and dxy + dx²−y² − (dxz + dyz)/2 − dz² is 0.00, with z along the axis of Vzz. These counts move charge from anions to cations, so they compare only between sites with like neighbours, and to about 0.03 electron. A positive imbalance makes Vzz more positive, but uneven p orbitals, which aren't counted, often outweigh it.", "At Fe, Se1 and Se2, a coarser mesh of k-points may change the gradient by up to a quarter, or by 0.04 × 10²¹ V/m² where it is small.", "Where the asymmetry is near 1, Vzz's sign and axis say little."]}, "run_times": {"this_property": ["r²SCAN single point with electric field gradients, 2 runs (14 atoms, spin-polarised): 87 s (336 k-points) and 2.8 min (756 k-points) on 16 vCPUs (AMD EPYC).", "r²SCAN single point (14 atoms, 336 k-points, spin-polarised): 1.7 min on 16 vCPUs (Intel Xeon).", "Together these used 95 vCPU-minutes."]}}